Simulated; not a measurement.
{"material": "amorphous SiO₂/largely crystalline HfO₂ with an oxide layer of Nb, at 3.6×10¹⁴ cations/cm²", "family": "thinner and thicker dipole layers between amorphous silica and largely crystalline hafnia", "design": {"dopant": "Nb", "codopant": null, "share": 50, "cations": 4}, "added_cations_1e14_per_cm2": {"Nb": 3.63}, "method": "Learned potentials made this structure. NEP89 quenched the two films, and PET-MAD relaxed them, and then, with every mass set to 25 u, melted the middle of the stack at 5000 K, held it at 3200 K for 4.5 ps, cooled it to 1400 K in 9 ps and then to 100 K, and relaxed it. r²SCAN at 500 eV (PAW, Γ point, dipole correction) then relaxed it for up to 12 steps, towards 0.12 eV/Å. Atoms tagged 0 stayed where the potentials put them, and those tagged 2 moved as one body. The undoped stacks' and crystalline oxides' values were calculated beforehand in the DFT code, with the same PAW files. A threshold shift is the vacuum step of a blank, which is the same stack with a layer of HfO₂, less this stack's. The blank's layer has as many cations as this one. What HSE06 adds to the blank is taken from a blank with eight. No cell was tested for whether bonds still join the silica to the hafnia.", "check_against_measurements": "At this dose the method failed its check. With La, Al and Y, mean shifts from the blank were 0.165 V off, where predicting no shift gives 0.166, though the three came out in the measured order. From the stack with no layer, which wasn't the check's zero, they were 0.05 V off. The measured values were interpolated or scaled from other doses, and the other elements and quantities are unchecked at this one. No measured shift was compared for Nb.", "limits": "There is no silicon channel, gate metal or fixed charge, and the layer was put at the interface by hand. The potentials have no explicit long-range electrostatics. PET-MAD's energies favour large dipoles more than r²SCAN's do, so it probably exaggerates differences between layers. The slab's free faces can set its gap. The melt's height is fixed by an assumed volume for each oxide, which the added thickness mostly repeats.", "note": "This is one small glass. Its step scatters from glass to glass by 0.6 to 1.2 V, depending on the layer, so only the mean of many is a prediction. A state's shares are as the DFT code divides it among the atoms, and another division would give other shares.", "zero_of_the_shifts": "The blank only adds HfO₂ to HfO₂, which should shift nothing, yet its vacuum step lies 0.21 ± 0.05 V from that of the stack with no layer, for an unknown cause. So the zero of these shifts is unsure by about that much, and those from the blank were mostly more negative than the measured ones.", "threshold_shift_of_all_cells_V": {"mean": -0.245, "standard_error": 0.067, "cells": 128, "mean_from_the_stack_with_no_layer": -0.032}, "r2SCAN": {"vacuum_step_hafnia_less_silica_eV": -1.051, "slab_gap_eV": 3.194, "highest_filled_state_shares": {"Si": 0.0, "O": 0.93, "Hf": 0.05, "Nb": 0.03}, "lowest_empty_state_shares": {"Si": 0.03, "O": 0.3, "Hf": 0.01, "Nb": 0.66}, "threshold_shift_V": -0.536, "largest_force_left_eV_per_angstrom": 0.461, "dopants": {"Nb": {"effective_coordination_number": 4.86, "oxygen_bond_angstrom": 1.932, "share_of_its_oxygens_on_Si": 0.5, "share_of_its_oxygens_on_Hf": 0.55}}, "Si_O_Si_bridges": 43, "oxygens_on_one_Si": 10, "O_O_bonds": 0}, "structure_from_the_learned_potentials": {"cell_angstrom": [10.5, 10.5, 28.0], "elements": "Si Si Si Si O Si O O O O O O O O Si O Si O O O O Si Si O Si O Si Si O Si O Si O O Si O O Si Si O Si O O O Si O Si O O O O O O O O Si O O O Si O O O O O O Si O O O Si O O O O Hf Hf Hf O O Hf O Hf O Hf O O Hf O O Hf Hf O O Hf Hf O O Hf Hf O O O O Hf O O Hf O Hf O O Hf O O O O O O O Hf O O O O Hf Hf O O O O O Hf Hf O O O O O O O O Hf Hf Nb Nb O O Nb O O O O O O O Nb O", "tags": "10110101010010101001100110010000001010010001110011011111001011010101111012222222211112211112212111111122111221212121221211121121221112221212222211111111111111", "positions_angstrom": [[5.546, 0.488, 14.027], [0.029, 0.477, 6.207], [5.346, 1.085, 10.97], [1.448, 1.073, 9.946], [0.359, 4.674, 5.568], [10.311, 2.679, 11.733], [9.82, 3.483, 7.59], [8.449, 10.455, 9.577], [0.684, 6.24, 7.778], [6.905, 1.119, 11.178], [0.181, 1.954, 5.556], [3.672, 9.9, 7.86], [9.864, 7.847, 9.864], [10.15, 7.222, 5.579], [4.52, 3.855, 9.533], [7.643, 7.976, 5.657], [10.22, 6.396, 9.058], [6.54, 6.491, 7.455], [8.519, 3.264, 5.287], [9.268, 6.846, 12.309], [3.397, 8.941, 12.666], [5.299, 6.483, 8.467], [2.772, 0.63, 7.258], [4.854, 0.667, 12.503], [8.257, 1.369, 10.37], [7.267, 3.893, 7.51], [9.726, 9.904, 8.728], [3.355, 4.868, 11.984], [4.418, 3.445, 7.959], [9.18, 8.419, 6.084], [9.658, 9.838, 5.408], [4.358, 3.107, 6.388], [4.987, 6.878, 5.376], [2.139, 1.494, 8.486], [1.643, 3.229, 13.938], [1.559, 10.446, 6.416], [2.956, 8.51, 10.088], [0.732, 6.16, 6.148], [6.57, 6.749, 5.867], [5.239, 7.982, 9.072], [3.713, 6.039, 6.039], [9.44, 8.628, 7.703], [3.912, 6.239, 7.643], [4.998, 2.505, 10.302], [4.168, 9.183, 9.238], [3.337, 6.476, 11.818], [8.556, 4.02, 8.464], [9.779, 0.637, 7.652], [5.883, 8.75, 16.89], [2.115, 4.427, 12.956], [2.232, 6.563, 5.646], [2.244, 0.627, 11.365], [5.441, 5.234, 9.517], [9.648, 4.128, 11.764], [8.293, 2.828, 9.584], [10.438, 7.178, 11.288], [7.074, 5.351, 5.216], [8.817, 5.601, 8.788], [0.492, 2.399, 13.184], [9.993, 3.36, 5.979], [0.531, 5.904, 10.4], [4.854, 10.376, 10.057], [3.708, 4.437, 5.691], [0.577, 10.225, 9.613], [3.584, 1.677, 6.3], [9.739, 4.997, 14.511], [7.146, 3.866, 5.885], [3.242, 4.267, 10.461], [1.146, 7.996, 11.953], [6.953, 5.808, 13.877], [2.728, 7.93, 11.586], [5.812, 2.971, 5.655], [8.111, 2.696, 18.315], [0.737, 6.796, 22.731], [7.74, 6.796, 22.724], [4.24, 0.177, 21.253], [5.989, 2.842, 22.354], [7.739, 0.179, 21.255], [5.989, 4.312, 20.961], [9.492, 6.84, 20.768], [9.488, 2.841, 22.36], [4.436, 4.013, 15.511], [0.733, 9.402, 16.273], [0.538, 2.781, 18.349], [9.487, 1.196, 18.457], [5.991, 6.84, 20.768], [9.49, 4.312, 20.969], [4.312, 4.759, 17.404], [2.812, 2.032, 14.016], [4.123, 5.787, 19.136], [3.91, 2.07, 15.794], [7.74, 5.427, 21.25], [7.735, 3.989, 22.781], [0.833, 5.705, 19.094], [0.74, 5.429, 21.256], [7.54, 4.433, 17.482], [3.104, 3.11, 17.629], [4.246, 8.282, 18.799], [0.873, 4.408, 17.242], [2.251, 1.574, 18.67], [1.387, 3.576, 15.486], [5.625, 2.019, 14.51], [2.486, 1.592, 20.771], [2.488, 9.565, 20.97], [4.155, 9.737, 17.347], [0.757, 0.317, 19.21], [7.925, 0.418, 16.848], [0.737, 0.179, 21.256], [5.991, 1.589, 20.77], [6.118, 7.319, 18.585], [2.486, 6.843, 20.772], [4.706, 4.389, 12.716], [4.239, 5.428, 21.252], [5.987, 5.949, 17.165], [4.241, 6.794, 22.726], [2.592, 8.537, 16.877], [9.488, 9.564, 20.964], [4.24, 3.987, 22.779], [4.183, 0.522, 19.101], [5.99, 9.561, 20.964], [6.247, 1.607, 18.607], [7.736, 0.322, 19.224], [7.99, 8.076, 17.983], [0.739, 1.546, 22.731], [7.673, 5.793, 19.152], [9.505, 6.848, 18.642], [2.489, 2.841, 22.356], [6.754, 9.995, 14.43], [7.738, 9.238, 22.781], [0.736, 9.239, 22.782], [0.468, 8.075, 18.01], [7.159, 3.88, 15.717], [2.426, 7.166, 18.552], [2.488, 8.091, 22.358], [4.24, 9.236, 22.78], [0.74, 3.989, 22.784], [5.282, 1.028, 16.942], [7.74, 1.546, 22.73], [2.463, 5.739, 17.098], [4.238, 1.545, 22.725], [2.489, 4.314, 20.967], [9.489, 1.592, 20.774], [5.99, 8.09, 22.354], [9.488, 8.09, 22.354], [6.116, 4.137, 14.069], [7.635, 9.355, 16.108], [10.429, 0.518, 16.844], [0.783, 2.473, 10.426], [8.711, 5.156, 13.14], [1.395, 9.985, 14.341], [2.636, 0.654, 16.897], [5.736, 3.514, 18.228], [9.32, 1.424, 11.574], [9.511, 5.259, 17.305], [9.363, 8.748, 15.684], [7.461, 3.489, 13.033], [2.663, 0.094, 13.193], [4.138, 10.491, 14.777]]}, "structure_after_r2SCAN": {"cell_angstrom": [10.5, 10.5, 28.0], "elements": "Si Si Si Si O Si O O O O O O O O Si O Si O O O O Si Si O Si O Si Si O Si O Si O O Si O O Si Si O Si O O O Si O Si O O O O O O O O Si O O O Si O O O O O O Si O O O Si O O O O Hf Hf Hf O O Hf O Hf O Hf O O Hf O O Hf Hf O O Hf Hf O O Hf Hf O O O O Hf O O Hf O Hf O O Hf O O O O O O O Hf O O O O Hf Hf O O O O O Hf Hf O O O O O O O O Hf Hf Nb Nb O O Nb O O O O O O O Nb O", "tags": "10110101010010101001100110010000001010010001110011011111001011010101111012222222211112211112212111111122111221212121221211121121221112221212222211111111111111", "positions_angstrom": [[5.468, 0.949, 13.969], [0.029, 0.477, 6.207], [5.367, 1.181, 10.916], [1.395, 1.148, 9.91], [0.359, 4.674, 5.568], [10.254, 2.822, 11.64], [9.82, 3.483, 7.59], [8.449, 10.467, 9.589], [0.684, 6.24, 7.778], [6.916, 1.222, 11.188], [0.181, 1.954, 5.556], [3.672, 9.9, 7.86], [9.851, 7.848, 9.875], [10.15, 7.222, 5.579], [4.522, 3.919, 9.493], [7.643, 7.976, 5.657], [10.223, 6.398, 9.062], [6.54, 6.491, 7.455], [8.519, 3.264, 5.287], [9.467, 6.832, 12.397], [3.353, 9.164, 12.707], [5.299, 6.483, 8.467], [2.772, 0.63, 7.258], [4.803, 0.892, 12.438], [8.272, 1.385, 10.373], [7.267, 3.893, 7.51], [9.726, 9.904, 8.728], [3.368, 5.126, 11.783], [4.418, 3.445, 7.959], [9.18, 8.419, 6.084], [9.658, 9.838, 5.408], [4.358, 3.107, 6.388], [4.987, 6.878, 5.376], [2.139, 1.494, 8.486], [1.67, 3.558, 13.682], [1.559, 10.446, 6.416], [2.96, 8.752, 10.102], [0.732, 6.16, 6.148], [6.57, 6.749, 5.867], [5.214, 7.984, 9.082], [3.713, 6.039, 6.039], [9.44, 8.628, 7.703], [3.912, 6.239, 7.643], [4.965, 2.594, 10.3], [4.221, 9.249, 9.233], [3.459, 6.728, 11.669], [8.556, 4.02, 8.464], [9.779, 0.637, 7.652], [5.727, 9.602, 16.773], [2.068, 4.769, 12.697], [2.232, 6.563, 5.646], [2.245, 0.796, 11.293], [5.499, 5.246, 9.505], [9.568, 4.272, 11.677], [8.302, 2.837, 9.582], [10.516, 7.212, 11.273], [7.074, 5.351, 5.216], [8.817, 5.601, 8.788], [0.45, 2.702, 13.101], [9.993, 3.36, 5.979], [0.593, 5.943, 10.378], [4.975, 10.445, 9.995], [3.708, 4.437, 5.691], [0.552, 10.268, 9.631], [3.584, 1.677, 6.3], [9.941, 5.153, 14.712], [7.146, 3.866, 5.885], [3.215, 4.432, 10.312], [1.179, 8.105, 11.908], [7.078, 6.06, 13.341], [2.76, 8.155, 11.588], [5.812, 2.971, 5.655], [7.919, 3.617, 18.046], [0.516, 7.777, 22.48], [7.519, 7.776, 22.472], [4.019, 1.158, 21.002], [5.768, 3.822, 22.102], [7.518, 1.16, 21.004], [5.768, 5.293, 20.71], [9.27, 7.821, 20.517], [9.267, 3.822, 22.109], [4.455, 4.67, 15.247], [0.636, 10.292, 16.192], [0.372, 3.727, 17.872], [9.283, 2.113, 18.11], [5.769, 7.82, 20.517], [9.269, 5.293, 20.718], [4.112, 5.58, 17.086], [2.865, 2.426, 13.681], [3.905, 6.64, 18.817], [3.717, 2.784, 15.584], [7.519, 6.408, 20.999], [7.514, 4.97, 22.53], [0.608, 6.652, 18.876], [0.518, 6.41, 21.005], [7.357, 5.362, 17.284], [3.129, 3.843, 17.398], [4.044, 9.139, 18.65], [0.547, 5.202, 16.552], [2.052, 2.493, 18.41], [1.684, 3.953, 15.243], [5.51, 2.522, 14.302], [2.265, 2.573, 20.52], [2.267, 10.546, 20.718], [3.995, 10.542, 17.189], [0.517, 1.291, 18.946], [7.831, 1.247, 16.571], [0.516, 1.16, 21.005], [5.77, 2.57, 20.519], [5.887, 8.177, 18.336], [2.264, 7.824, 20.521], [4.731, 4.624, 12.483], [4.018, 6.408, 21.001], [5.778, 6.818, 16.873], [4.02, 7.775, 22.475], [2.471, 9.285, 16.682], [9.267, 10.544, 20.713], [4.019, 4.967, 22.528], [3.962, 1.437, 18.881], [5.769, 10.542, 20.713], [6.017, 2.556, 18.402], [7.513, 1.285, 18.96], [7.821, 8.978, 17.791], [0.518, 2.527, 22.48], [7.475, 6.725, 18.908], [9.37, 7.74, 18.413], [2.268, 3.822, 22.105], [6.698, 10.505, 14.312], [7.517, 10.218, 22.53], [0.515, 10.22, 22.53], [0.329, 9.025, 17.89], [7.066, 4.672, 15.526], [2.219, 7.954, 18.296], [2.267, 9.072, 22.106], [4.019, 10.217, 22.529], [0.518, 4.97, 22.532], [5.121, 1.859, 16.755], [7.518, 2.527, 22.479], [2.178, 6.446, 16.778], [4.017, 2.525, 22.474], [2.268, 5.294, 20.716], [9.267, 2.573, 20.523], [5.768, 9.07, 22.102], [9.267, 9.071, 22.103], [6.086, 4.496, 13.885], [7.599, 10.092, 16.034], [10.282, 1.468, 16.52], [0.714, 2.569, 10.336], [8.823, 5.194, 13.228], [1.326, 10.489, 14.206], [2.42, 1.405, 16.693], [5.582, 4.476, 18.021], [9.336, 1.502, 11.575], [9.282, 6.22, 17.024], [9.331, 9.52, 15.606], [7.638, 3.611, 13.223], [2.692, 0.396, 13.122], [4.071, 10.978, 14.749]]}, "run_times": ["melt and quench of 2 cells with the learned potential PET-MAD, 64 runs (158 atoms): 1,985 to 5,702 s each on 4 vCPUs (AMD EPYC, Intel Xeon).", "r²SCAN relaxation, 128 runs (158 atoms): 85 to 743 s each on 16 vCPUs (AMD EPYC, Intel Xeon).", "HSE06 single point, 4 runs (158 atoms): 402 to 542 s each on 16 vCPUs (AMD EPYC)."]}